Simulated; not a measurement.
{"formula": "TeO3", "space_group": "Pna2_1", "property": "relaxed structure and formation energy", "method": {"name": "r²SCAN", "program": "our DFT code", "known_error": "On oxides and halides in our tests, it missed measured formation enthalpies by 0.07 eV per atom and volumes by 1% on average. Its competing phases and elements may have used any of our builds. Put on one zero, their energies agreed within 0.13 meV per atom in nine of ten, but about one magnetic run in fifty ended in another state."}, "notes": ["A learned potential took the relaxation's first steps, and DFT finished it. No distortion of lower symmetry was looked for, except any that an order of spins or orbitals brings, so the crystal may be unstable against one.", "The values with spin–orbit coupling rest on a further run, with no atom moved. All the others leave it out. In our tests on six compounds, our DFT code and VASP differed by 0.01 eV per atom on average in the coupling's effect on the formation energy.", "The hull is built from a list of measured and predicted phases of these elements, in the same method. Most of those were relaxed by a learned potential and then loosely by DFT, which in a few left the potential's cell as it was.", "A label such as Te1 counts that element's sites, in the structure's order.", "The formation energy is relative to trigonal Te and O₂ molecules.", "The relaxed crystal is itself among the listed phases, one from the Materials Project.", "The gap in r²SCAN is typically 20 to 30% too narrow, by our tests."], "values": {"formation_energy_eV_per_atom": -0.871, "energy_above_hull_meV_per_atom": 61, "cohesive_energy_eV_per_atom": 3.57, "band_gap_eV": 1.66, "gap_is_direct": false, "least_direct_gap_eV": 1.74, "density_g_per_cm3": 6.05, "volume_Å3_per_atom": 12.05, "magnetic_order": "none", "formation_energy_with_spin_orbit_eV_per_atom": -0.853, "band_gap_with_spin_orbit_eV": 1.66, "least_direct_gap_with_spin_orbit_eV": 1.74, "dimensions_of_bonding": 3, "is_polar": true, "nearest_neighbours_Å": {"Te–O": 1.89}, "neighbours": {"Te1 and Te2": "6 O at 1.89 to 1.99 Å [TeO₆ octahedron, angles 78 to 99°]", "O1, O2, O3 and O4": "2 Te at 1.89 to 1.94 Å (133 to 145° apart)", "O5 and O6": "2 Te at 1.93 to 1.99 Å (101° apart)"}, "lowest_mixture_of_other_formulas": [{"formula": "Te2O5", "space_group": "P2_1", "share_of_atoms": 0.875, "formation_energy_eV_per_atom": -1.001, "structure_is_from": "the Materials Project"}, {"formula": "O2", "space_group": "C2/m", "share_of_atoms": 0.125, "formation_energy_eV_per_atom": -0.028, "structure_is_from": "the Materials Project"}], "energy_above_that_mixture_meV_per_atom": 9}, "measured": ["Measured on TeO3 (VF3-type rhombohedral (phase I, beta-TeO3), R-3c): band gap 3.25 eV (powder).", "Measured on TeO3 (R-3c): density 5.07 g/cm³.", "Measured on TeO3 (amorphous): density 5075 kg/m³, or 5.075 g/cm³.", "Measured on TeO3 (R-3c): formation enthalpy -352 kJ/mol.", "Measured on TeO3 (R-3c): formation enthalpy -348 kJ/mol, or -0.902 eV/atom (298 K).", "Measured on TeO3 (R-3c): formation enthalpy -83.6 kcal/mol.", "Measured on TeO3 (R-3c): volume 11.27 Å³/atom (diffraction).", "Measured on TeO3 (R-3c): volume 11.35 Å³/atom (diffraction)."], "structure": {"cell": {"a": 9.569, "b": 7.975, "c": 5.051}, "sites": [["Te", "4a", 0.0898, 0.12, 0], ["Te", "4a", 0.1257, 0.5285, 0.2889], ["O", "4a", -0.0014, 0.0701, 0.3284], ["O", "4a", 0.0287, 0.5754, 0.9636], ["O", "4a", 0.065, 0.7506, 0.391], ["O", "4a", 0.1799, 0.3132, 0.1577], ["O", "4a", 0.2064, 0.1415, 0.6767], ["O", "4a", 0.2447, 0.4949, 0.5996]], "relaxed_in": "r²SCAN", "before_relaxation": {"source": "a calculated one from the Materials Project", "space_group": "Pna2_1", "cell": {"a": 9.724, "b": 8.093, "c": 5.145}, "sites": [["Te", "4a", 0.0896, 0.1205, 0], ["Te", "4a", 0.1253, 0.528, 0.2947], ["O", "4a", 0.0009, 0.0694, 0.331], ["O", "4a", 0.0251, 0.5805, 0.9747], ["O", "4a", 0.068, 0.7513, 0.4008], ["O", "4a", 0.1806, 0.314, 0.1581], ["O", "4a", 0.2074, 0.1416, 0.6788], ["O", "4a", 0.2461, 0.4943, 0.6014]]}}, "notes_on_the_results": {"notes": ["Through its 6 O, each Te shares an edge with 1 Te, and corners with 4 Te (Te–O–Te 133 to 145°).", "The crystal lies 61 meV per atom above another structure of this formula, a measured one (COD 7035629) in space group R-3c. That structure has a formation energy of −0.932 eV per atom and 11.5 Å³ per atom, and is listed with 8 atoms in its primitive cell. On its own mesh of k-points, that structure's gap is 2.0 eV in r²SCAN.", "No moments survive from a start with parallel spins.", "The band gap is indirect, from a point near k = (0.44, 0.25, 0.36) to Γ. The least direct gap lies at Γ. Here k is in the reciprocal axes of the conventional cell."]}, "run_times": {"relaxation_and_ground_state": ["The learned potential PET-MAD, first guess at the structure, which DFT may not use (32 atoms): 16 s on 4 vCPUs (AMD EPYC).", "Our DFT code, r²SCAN single point, 2 runs (32 atoms): 14 s (16 k-points) and 35 s (24 k-points, spin-polarised) on 4 vCPUs (AMD EPYC).", "Our DFT code, r²SCAN single point (32 atoms, 108 k-points): 16 s on 16 vCPUs (AMD EPYC).", "Our DFT code, r²SCAN relaxation (32 atoms, 24 k-points, 6 steps): 13 s on 16 vCPUs (AMD EPYC).", "Our DFT code, r²SCAN single point with band energies, 2 runs (32 atoms, 24 k-points): 8 s (bands at 14 k-points) and 23 s (bands at 55 k-points) on 16 vCPUs (AMD EPYC).", "Our DFT code, r²SCAN single point with band energies (32 atoms, 24 k-points, bands at 10 k-points): 27 s on 4 vCPUs (AMD EPYC).", "Our DFT code, r²SCAN+SOC single point with band energies (32 atoms, 16 k-points, bands at 14 k-points): 41 s on 16 vCPUs (AMD EPYC).", "Together these used 33 vCPU-minutes."]}}